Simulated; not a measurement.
{"formula": "MgCd4Te5", "space_group": "R3m", "property": "band gap", "method": {"name": "HSE06, without phonons or spin–orbit coupling, but for the values that name the coupling", "program": "dft", "known_error": "In our tests on 150 semiconductors to which it gave 1 to 4 eV, HSE06 missed the measured gap by 0.3 eV on average, and was up to about 1 eV too narrow in ionic ones."}, "notes": ["The change that spin–orbit coupling makes to the gap is from HSE06 made self-consistent with it.", "In our tests on 16 gaps under 4 eV, HSE06 with the coupling was 0.2 eV narrower than measured on average, and it can be 1 eV narrower in an ionic crystal."], "structure": {"cell": {"a": 4.601, "c": 56.287}, "sites": [["Mg", "3a", 0, 0, 0], ["Cd", "3a", 0, 0, 0.1998], ["Cd", "3a", 0, 0, 0.3991], ["Cd", "3a", 0, 0, 0.6001], ["Cd", "3a", 0, 0, 0.7995], ["Te", "3a", 0, 0, 0.1496], ["Te", "3a", 0, 0, 0.3488], ["Te", "3a", 0, 0, 0.5499], ["Te", "3a", 0, 0, 0.7493], ["Te", "3a", 0, 0, 0.9504]], "relaxed_in": "r²SCAN+rVV10", "starting_structure": "a calculated one from the Alexandria database"}, "values": {"band_gap_eV": 1.78, "gap_type": "direct", "valence_top_at": "Γ", "conduction_bottom_at": "Γ", "least_direct_gap_eV": 1.78, "band_gap_with_spin_orbit_eV": 1.48, "least_direct_gap_with_spin_orbit_eV": 1.48}, "ground_state": {"method": "r²SCAN+rVV10", "program": "dft", "energy_above_hull_meV_per_atom": 1, "band_gap_eV": 1.4, "band_gap_with_spin_orbit_eV": 1.14, "magnetic_order": "none"}, "run_times": {"this_property": ["HSE06 single point, 2 runs (10 atoms): 11 s (16 k-points) and 21 s (49 k-points) on 16 vCPUs (AMD EPYC).", "HSE06+SOC single point (10 atoms, 16 k-points): 83 s on 16 vCPUs (AMD EPYC).", "Together these used 31 vCPU-minutes."]}}